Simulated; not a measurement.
{"formula": "LaYIn4", "space_group": "Imm2", "property": "orbital make-up of the electronic states", "method": {"name": "r²SCAN, with Löwdin's projections of the states", "program": "our DFT code", "known_error": "In our tests on 61 crystals, our DFT code and VASP agreed within 0.05 eV on a centre and 1 point on a share nine times in ten, but another choice of orbitals often changes a share by 10 to 60% of itself, and typically moves a centre by 0.1 eV, or by 0.3 for an early metal's d and 0.7 for a metal's p."}, "notes": ["Our DFT code projects the states on free atoms' orbitals, made orthogonal by Löwdin's method, and our own script averages over energy, so counts and shares are approximate.", "A shell's centre is the mean energy of the middle 80% of its filled states, over all its element's atoms, and its marks are the means around their 10% and 90% points. Its count includes its share of the bonds, so a formally empty shell has one too.", "Energies are from the Fermi level, and states are counted down to −12 eV, or −17 for La 5d, Y 4d, In 5s and In 5p. A shell may have gaps between its marks, so its centre is a mean and needn't be a level. Weight in a distant band can pull a mark far out, and the centre too.", "Densities of states are of both spins, and are converged to about 5%, except beside narrow peaks and in dips. Those at the Fermi level are averaged over about 0.1 eV, so beside a steep edge they take in its tail.", "The rest of the states lies in shells that aren't named, such as most elements' outer s, or in no orbital, as between the atoms. Most metals' empty p shells aren't projected on, so their neighbours' counts and shares take in part of that weight.", "The d shells of La and Y are wide enough to take in part of the neighbours' states, so their weight in the filled states and at the Fermi level can be too high.", "The f shell of La is empty in the free atom, so its count is mixed in from other states, and its weight in the filled states and at the Fermi level depends much on the projection.", "These states are calculated without spin–orbit coupling, which would split In 5p."], "caution": "The crystal's structure or ground state is in some doubt; see the notes after the results.", "structure": {"cell": {"a": 4.713, "b": 7.548, "c": 9.15}, "sites": [["La", "2a", 0, 0, 0], ["Y", "2b", 0, 0.5, 0.1226], ["In", "4d", 0, 0.1975, 0.397], ["In", "4d", 0, 0.294, 0.7135]], "relaxed_in": "r²SCAN", "starting_structure": "a calculated one from the Alexandria database"}, "values": {"filled_shells": {"La 5d": {"electrons_per_atom": 2.3, "centre_eV": -1.8, "lower_mark_eV": -5.9, "upper_mark_eV": -0.2}, "La 4f": {"electrons_per_atom": 0.1, "centre_eV": -1.36, "lower_mark_eV": -4.0, "upper_mark_eV": -0.2}, "Y 4d": {"electrons_per_atom": 2.0, "centre_eV": -1.64, "lower_mark_eV": -5.7, "upper_mark_eV": -0.2}, "In 5s": {"electrons_per_atom": 1.0, "centre_eV": -5.9, "lower_mark_eV": -8.2, "upper_mark_eV": -2.4}, "In 5p": {"electrons_per_atom": 2.1, "centre_eV": -2.63, "lower_mark_eV": -6.5, "upper_mark_eV": -0.7}}, "states_at_the_fermi_level_per_eV_per_atom": 0.55, "mean_states_per_eV_per_atom_in_ranges_from_the_fermi_level": {"−1.5 to 0 eV": 0.6, "−0.3 to 0 eV": 0.56, "0 to 0.3 eV": 0.54, "0 to 1.5 eV": 0.56}, "shares_at_the_fermi_level_percent": {"In 5p": 31, "Y 4d": 31, "La 5d": 28, "In 5s": 4, "La 4f": 2, "the rest": 4}, "states_at_the_fermi_level_per_eV_per_atom_of_its_element": {"La 5d": 0.92, "La 4f": 0.077, "Y 4d": 1.01, "In 5s": 0.034, "In 5p": 0.25}}, "ground_state": {"method": "r²SCAN", "program": "our DFT code", "energy_above_hull_meV_per_atom": 28, "magnetic_order": "ferromagnetic", "kind_of_order_is_decided_in_this_method": false}, "notes_on_the_results": {"notes": ["Within 1.5 eV of the Fermi level the density of states, per eV and atom and averaged over about 0.1 eV, is highest (0.92) at the upper end of that range. Within 1.5 eV of the Fermi level it is lowest (0.32) at +0.70 eV.", "The remaining notes are on the crystal's structure and ground state.", "The magnetic order is undecided, since the lowest states are too close to rank with confidence. DFT often gives a metal weak moments that the real one lacks, so this one's may not be real."]}, "run_times": {"this_property": ["Our DFT code, r²SCAN single point with density of states (6 atoms, 9×9×9 k-mesh, 17×17×17 k-mesh for the density of states, spin-polarised): 2.3 min on 16 vCPUs (AMD EPYC)."]}}